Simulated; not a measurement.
{"formula": "Sr3In3Sn8", "space_group": "Immm", "property": "Mössbauer parameters", "of": {"nucleus": "119Sn"}, "method": {"name": "r²SCAN", "program": "dft", "known_error": "In our tests its isomer shifts missed 27 measured ones by 0.12 mm/s on average, and its splittings were typically a quarter off, and too large for tin(II)."}, "notes": ["The parameters are for atoms at rest. Velocities are for the γ ray of 23.87 keV. The splitting has the sign of eQVzz, for the excited level's tabulated quadrupole moment Q of −132 mb (Stone, IAEA, INDC(NDS)-0833, 2021). A site's number counts its element's sites in the structure's order.", "The isomer shift is against CaSnO₃ or SnO₂, from the density at the nucleus by a straight line that is fitted to the measured shifts of 27 sites. How well it ranks similar crystals hasn't been tested.", "Spin–orbit coupling is left out, which can move the gradients at and beside In and Sn. In our tests it moved some heavy elements' by next to nothing, and Bi's in Bi₂Se₃ by over half.", "Where the asymmetry is near 1, the signs and Vzz's axis say little.", "The remaining notes are on the crystal's structure and ground state.", "r²SCAN puts grey tin, the reference for Sn, about 0.1 eV per atom too far below white tin, the metal (against the real difference in Mehl et al., arXiv:2010.07168). So a metal's formation energy can be about 0.1 eV too high for each Sn atom, as our fit to measured intermetallics also finds, with a wide scatter. That changes its energy above the hull only where elemental Sn is a competing phase."], "structure": {"cell": {"a": 5.391, "b": 11.424, "c": 13.712}, "sites": [["Sr", "2a", 0, 0, 0], ["Sr", "4i", 0, 0, 0.2992], ["In", "2d", 0.5, 0, 0.5], ["In", "4h", 0, 0.1758, 0.5], ["Sn", "8l", 0, 0.2726, 0.1406], ["Sn", "8l", 0, 0.3661, 0.3466]], "relaxed_in": "r²SCAN", "starting_structure": "a calculated one from the Alexandria database"}, "values": {"sites": {"Sn1": {"isomer_shift_mm_per_s": 2.62, "quadrupole_splitting_mm_per_s": -0.7, "Vzz_1e21_V_per_m2": 7.38, "asymmetry": 0.95, "Vzz_axis": "along a"}, "Sn2": {"isomer_shift_mm_per_s": 2.47, "quadrupole_splitting_mm_per_s": -0.43, "Vzz_1e21_V_per_m2": 5.17, "asymmetry": 0.22, "Vzz_axis": "along b (towards a neighbouring Sn)"}}, "mean_isomer_shift_mm_per_s": 2.54}, "ground_state": {"method": "r²SCAN", "program": "dft", "energy_above_hull_meV_per_atom": 118, "magnetic_order": "none"}, "notes_on_the_results": {"notes": ["At Sn2, a coarser mesh of k-points changes the quadrupole splitting by 0.03 mm/s.", "By Löwdin's projections, Sn1's valence shell holds 1.53 s and 2.47 p electrons, of which the p orbital along the axis of Vzz holds 0.75 electrons, and the two across it 0.86 each on average; Sn2's valence shell holds 1.48 s and 2.62 p electrons, of which the p orbital along the axis of Vzz holds 0.82 electrons, and the two across it 0.90 each on average. These counts move charge from anions to cations, so they compare only between sites with like neighbours, and to about 0.03 electron. In our tests an imbalance of under 0.2 electron followed the gradient poorly. In a few test crystals an s electron was worth about +3.6 mm/s of shift, and a p electron −0.4."]}, "run_times": {"this_property": ["r²SCAN single point with electric field gradients, 2 runs (14 atoms): 11 s (288 k-points) and 26 s (540 k-points) on 16 vCPUs.", "r²SCAN single point (14 atoms, 288 k-points): 35 s on 16 vCPUs (Intel Xeon).", "Together these used 19 vCPU-minutes."]}}